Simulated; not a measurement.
{"fragment": "Rh(cyclo[CH2CHCHCHCHCH])(MeCp)", "formula": "RhC12H14", "abbreviations": {"MeCp": "methylcyclopentadienyl, C6H7"}, "face": "Rh(111)", "about": "Part of a network of reactions for the thermal atomic layer deposition of Rh on itself. The slab was cut from the crystal at rev-vdW-DF2's lattice (a = 3.811 Å), and is 6.6 Å thick, with its lowest 50% of atoms held. In rev-vdW-DF2's tests of this slab with Cl, CO and an adatom, a finer k-mesh than the energies' moved an energy of adsorption by up to 0.01 eV (0.6%), a wider cell (where the site was the same) by 0.04 eV (2.1%), and more held layers by 0.06 eV (3.0%), where the percentages are of those energies' mean size. The clean slab has no moment in rev-vdW-DF2, but r²SCAN+rVV10 has a magnetic state that is 3 meV an atom lower, which isn't used.", "method": "Plane-wave PAW DFT. rev-vdW-DF2 made the structures and vibrations, from starts that learned potentials proposed, and r²SCAN+rVV10, optB88-vdW and RPBE are single points on those structures. optB88-vdW is close kin to rev-vdW-DF2, so their agreement shows little, and RPBE has no dispersion, so it binds large fragments too weakly. A star marks what is adsorbed. Each fragment is alone in its cell on a clean face, where a film that grows is crowded and rough. Energies are electronic, with no zero-point energy unless they say so. The slab is Rh100, with its lowest 50 atoms held, in a cell of 1.57 nm² by 25 Å, with a dipole correction. Its k-mesh is 2×2 shifted for structures and 3×3 for energies, which are extrapolated from a Gaussian smearing of 0.2 eV. Each energy had a search for lower electronic states. rev-vdW-DF2's also tested for a magnet, and the other methods have spin only where it found one. Free molecules and solids were relaxed in rev-vdW-DF2 too, in cells and meshes of their own, and each method has one cutoff for them and the slab. Atoms count as bonded within 1.22 times the sum of their covalent radii plus 0.1 Å, and hollows of different stacking aren't told apart. Wavenumbers are with the slab held still, so by the reduced mass the stretch of a bond to one of its atoms is too low, by up to about half where that atom is much the lighter.", "search": "The learned potential PET-MAD relaxed 112 starts, which were made by docking it at random sites. It then tried 96 changes to the lowest. Another learned potential relaxed 144 more starts. DFT relaxed 5 of the proposed structures. Its state came from none of those searches' starts, but from a second search or a saddle's descent.", "known_errors": ["Against 9 binding energies of H, O and small molecules on Ru, Rh and Ir, derived from measurements, the mean absolute error was 0.33 eV (29% of the mean size) in rev-vdW-DF2, 0.49 (43%) in r²SCAN+rVV10, 0.33 (29%) in optB88-vdW and 0.29 (25%) in RPBE. In rev-vdW-DF2, all of them were too strong. RPBE's error is mostly that of NH₃ and two alkanes, which it binds too weakly or not at all. In rev-vdW-DF2, 7 differences between them of over 0.2 eV (0.61 on average) were 25% off, and 100% had the right sign. So rev-vdW-DF2 missed our pass mark (0.2 eV and 25%, with differences under 50% off and 85% right in sign). Trends between faces are barely tested. No measured case had a halogen, a precursor or a large ligand, or was on Mo or a compound.", "In all 26 whole reactions that were checked against tabulated enthalpies (of metal halides, carbonyls and RuO₄), all four methods put the way from the gaseous precursor to the film too far uphill, by a mean 1.6 to 1.9 eV a molecule (47% to 57% of the mean size). Their spread doesn't show this error, and how it's shared among the steps is unknown.", "A random 75 early fragments were searched again, about three times as hard and from another seed. In rev-vdW-DF2 that found a state over 0.1 eV lower (3% of a mean formation energy) in 6 of them, by at most 0.8 eV. The larger ones among them had had about 50 to 65 starts on PET-MAD, where later ones have 112."], "first_starts_that_became_something_else_on_PET-MAD": {"Rh(cyclo[C(CH3)CCHCHCH])(cyclo[CH2CHCHCHCHCH])* + H*": 3, "Rh(cyclo[C(CH3)CHCCHCH])(cyclo[CH2CHCHCHCHCH])* + H*": 3, "Rh(cyclo[CCHCH2CHCHCH])(MeCp)* + H*": 2, "Rh(C6H6)(MeCp)* + H*": 1, "others": 3}, "formation_energy_eV": {"reaction": "Rh(solid) + 12 CH4(g) → Rh(cyclo[CH2CHCHCHCHCH])(MeCp)* + 17 H2(g)", "rev-vdW-DF2": 9.87, "r²SCAN+rVV10": 10.89, "optB88-vdW": 9.95, "RPBE": 14.57, "range": "4.70 eV, 42% of their mean size (1.02 eV without RPBE)", "signs": "agree"}, "in_rev-vdW-DF2": {"bonded": "Rh to 4 Rh; C to 1 Rh (×8)", "bonds_to_the_slab_Å": {"Rh1–Rh(s)": [2.43, 2.5, 2.84, 2.97], "C6–Rh(s)": [2.18], "C9–Rh(s)": [2.17], "C11–Rh(s)": [2.21], "C13–Rh(s)": [2.11], "C15–Rh(s)": [2.17], "C17–Rh(s)": [2.2], "C19–Rh(s)": [2.13], "C26–Rh(s)": [2.17]}, "own_bonds_Å": {"C2–C6": 1.51, "Rh1–C7": 2.11, "C6–C7": 1.48, "C7–C9": 1.49, "C9–C11": 1.44, "C6–C13": 1.49, "C11–C13": 1.47, "C15–C17": 1.43, "C17–C19": 1.48, "C19–C21": 1.53, "Rh1–C24": 2.06, "C21–C24": 1.52, "C15–C26": 1.48, "C24–C26": 1.47}, "bader_charge_e": -0.29, "bader_charges_e": {"Rh1": 0.18, "C2": 0.02, "C6": -0.06, "C7": -0.14, "C9": -0.08, "C11": -0.1, "C13": -0.09, "C15": -0.09, "C17": -0.09, "C19": -0.08, "C21": 0.04, "C24": -0.1, "C26": -0.08}, "work_function_eV": {"clean": 5.42, "with_it": 4.21}, "d_band_centre_of_the_bonded_atoms_when_clean_eV": -1.77, "largest_move_of_a_slab_atom_Å": 0.24, "wavenumbers_cm-1": "74 92 102 111 118 134 160 178 188 212 226 237 290 320 329 362 368 388 423 464 520 536 544 574 582 628 745 756 772 773 776 802 809 820 847 863 880 892 907 915 929 936 952 968 995 1007 1026 1050 1075 1099 1111 1149 1159 1198 1214 1269 1283 1298 1303 1323 1324 1337 1350 1389 1405 1406 1416 2627 2830 2851 2875 2921 2935 2964 2996 2997 2998 3022 3035 3036 3080", "poses_and_their_eV_above_it_on_the_structures_mesh": [["Rh to 4 Rh; C to 1 Rh (×8)", 0.0], ["Rh to 3 Rh; C to 1 Rh (×7)", 0.34], ["Rh to 3 Rh; C to 1 Rh (×4); C to 2 Rh", 0.43], ["Rh to 4 Rh; C to 1 Rh (×6)", 0.49], ["Rh to 4 Rh; C to 1 Rh (×5); C to 2 Rh; H to 1 Rh", 0.52]], "structure_Å": "Rh1 0.00 0.00 1.97; C2 3.62 -0.82 2.99; H3 4.63 -0.88 2.56; H4 3.30 0.24 2.95; H5 3.69 -1.12 4.06; C6 2.65 -1.72 2.27; C7 1.20 -1.64 2.54; H8 0.92 -1.13 3.51; C9 0.65 -3.00 2.31; H10 -0.32 -3.30 2.71; C11 1.74 -3.91 2.13; H12 1.70 -4.97 2.40; C13 3.00 -3.15 2.08; H14 3.89 -3.55 2.60; C15 -3.93 1.59 2.20; H16 -4.48 2.47 2.54; C17 -4.57 0.31 2.18; H18 -5.61 0.24 2.49; C19 -3.72 -0.89 2.21; H20 -4.29 -1.80 2.45; C21 -2.52 -0.74 3.15; H22 -2.92 -0.72 4.19; H23 -1.88 -1.63 3.09; C24 -1.73 0.55 2.94; H25 -1.20 0.90 3.85; C26 -2.45 1.65 2.27; H27 -2.06 2.65 2.49; Rh(s) 2.16 -1.09 0.24; Rh(s) 0.83 1.30 0.00; Rh(s) -0.64 -1.18 -0.06; Rh(s) -1.86 1.24 0.22; Rh(s) 0.76 -3.47 0.19; Rh(s) 3.49 -3.43 0.05; Rh(s) -4.59 1.21 0.17; Rh(s) -3.29 -1.14 0.14"}, "notes_on_the_results": {"doubts": ["It has a ring that lies on the slab, and holds its Rh by only one carbon, so it's well on the way to splitting."]}, "run_times": ["a search for a fragment's poses with the learned potential PET-MAD (127 atoms): 1,379 s on 16 vCPUs (AMD EPYC).", "relaxations with a learned potential, and not DFT (127 atoms): 45 s on one shared H100.", "rev-vdW-DF2 relaxation of a slab, 6 runs (100 to 127 atoms): 59 to 1,679 s each on 16 vCPUs (AMD EPYC, Intel Xeon).", "rev-vdW-DF2 single point on a slab, with a search for lower electronic states, 3 runs (100 to 127 atoms): 37 to 913 s each on 16 vCPUs (AMD EPYC).", "r²SCAN+rVV10 single point on a slab, with a search for lower electronic states, 2 runs (100 to 127 atoms): 352 to 1,568 s each on 16 vCPUs (AMD EPYC, Intel Xeon).", "optB88-vdW single point on a slab, with a search for lower electronic states, 2 runs (100 to 127 atoms): 75 to 118 s each on 16 vCPUs (AMD EPYC).", "RPBE single point on a slab, with a search for lower electronic states, 2 runs (100 to 127 atoms): 57 to 107 s each on 16 vCPUs (AMD EPYC).", "rev-vdW-DF2 force constants of an adsorbate by finite differences in the DFT code, 5 runs (127 atoms): 1,427 to 3,135 s each on 16 vCPUs (AMD EPYC, Intel Xeon)."]}